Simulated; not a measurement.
{"formula": "Rh3TeBr7", "space_group": "P3m1", "property": "effective masses", "method": {"name": "r²SCAN+rVV10 without spin–orbit coupling or phonons, as the bare bands' conductivity masses, averaged over each edge's carriers at 300 K", "program": "The DFT code and BoltzTraP2 26.3.1"}, "notes": ["A carrier's mass is the harmonic mean over directions.", "The distance to the next band is the least at one k-point, among the states within 0.1 eV of the edge.", "Spin–orbit coupling on its heavy atoms can change the masses markedly.", "Coordinates of k are in the reciprocal axes of the conventional cell.", "The remaining notes are on the crystal's structure and ground state.", "In our tests on compounds of Rh, Ir, Pd, Pt or Au with oxygen or a halogen, the gap in r²SCAN+rVV10 was typically 30 to 50% narrower than HSE06's, which may itself be too wide."], "caution": "Some of these results are doubtful; see the notes after them.", "structure": {"cell": {"a": 7.408, "c": 5.971}, "sites": [["Rh", "3d", 0.1669, 0.8331, 0], ["Te", "1a", 0, 0, 0.2369], ["Br", "1b", "1/3", "2/3", 0.7377], ["Br", "3d", 0.4926, 0.5074, 0.226], ["Br", "3d", 0.8402, 0.1598, 0.7719]], "relaxed_in": "r²SCAN+rVV10", "starting_structure": "a calculated one, made by putting other elements into a structure from the Materials Project or the Crystallography Open Database and relaxing it with the learned potential PET-OMat"}, "values": {"electron_mass_mₑ": 1.0, "electron_masses_by_direction_mₑ": {"in the ab plane": 0.78, "along c": 2.5}, "electron_density_of_states_mass_mₑ": 4.6, "effective_density_of_conduction_states_at_300_K_per_cm3": 2.4e+20, "conduction_bottom_at": "near k = (0, 0.47, 0.37)", "distance_to_the_next_conduction_band_eV": 0.01, "hole_mass_mₑ": 5.4, "hole_masses_by_direction_mₑ": {"in the ab plane": 4.8, "along c": 7.3}, "hole_density_of_states_mass_mₑ": 14, "effective_density_of_valence_states_at_300_K_per_cm3": 1.4e+21, "valence_top_at": "K", "distance_to_the_next_valence_band_eV": 0.09}, "ground_state": {"method": "r²SCAN+rVV10", "program": "dft", "energy_above_hull_meV_per_atom": 11, "magnetic_order": "none"}, "notes_on_the_results": {"notes": ["The gap of these bands, 1.23 eV, is well under HSE06's with spin–orbit coupling, 2.06, but HSE06 can overstate the gaps of such compounds, so either may be the nearer."], "on_the_method": {"known_error": "We have no test on bands as narrow as its holes', whose masses depend strongly on the functional, and whose real carriers often hop as small polarons."}}, "run_times": {"this_property": ["r²SCAN+rVV10 single point with band energies, 2 runs (11 atoms, 36 k-points): 11 s (bands at 1 k-point) and 39 s (bands at 31 k-points) on 4 vCPUs (Intel Xeon).", "r²SCAN+rVV10 single point with band energies, 5 runs (11 atoms, 36 k-points): from 19 s (bands at 262 k-points) to 42 s (bands at 320 k-points) on 16 vCPUs (Intel Xeon), summing to 2.2 min.", "BoltzTraP2, band interpolation and Boltzmann transport (11 atoms, 7 bands, 523 irreducible k-points): 22 s on 4 vCPUs (AMD EPYC).", "Together these used 40 vCPU-minutes."]}}